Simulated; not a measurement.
{"property": "core-level binding energies and their shifts (XPS)", "surface": "Mo(110), with half a layer of O in threefold hollows (2×1)", "species": "XeF2 (xenon difluoride), after a reaction on the surface. It is split into Xe (with no bond to the surface) and 2 × F (bonded to the surface's Mo). Within the adsorbate 2 Xe–F bonds opened.", "structure_from": "r²SCAN+rVV10 in our DFT code relaxed it, after a search with a learned potential. That search was for the whole adsorbate and met this product on the way, so other products may lie lower, and the barrier to it wasn't calculated. In that functional it lies at -7.01 eV from the clean slab and the free adsorbate.", "series": ["Core levels of the products of the adsorption of fluorinating gases on Mo(110), with half a layer of O in threefold hollows (2×1), changing the gas", "Core levels of the products of the adsorption of XeF2 on metals with adsorbed O, changing the metal, with its usual cover of O", "Core levels of the products of the adsorption of XeF2 on the metals, nitrides and oxides that meet in selective deposition, changing the surface"], "slab": "The slab was cut from the bulk crystal, with 4 atomic layers. The lowest 2 are held at the bulk's places. Here its cell has 64 Mo, 8 O, Xe and 2 F in all, on 1.12 nm², which makes 0.89 of the added species per nm². The pattern of O is borrowed from W(110).", "definition": "A binding energy is the energy that takes one electron out of that atom's core shell, with the other electrons relaxed and the nuclei held, as in the main line of an X-ray photoelectron spectrum (XPS). It counts from the Fermi level. For a shift from a gas, the clean face's work function is added. A shift is this line less the other, so that a positive one is a higher binding energy. Its initial-state part is the change in the depth of the shell's Kohn–Sham level without a hole, and its final-state part is the rest, which is negative where the hole is better screened. Satellites, multiplets and vibrations are left out.", "method": "Plane-wave PAW DFT in VASP 6.6.1, in r²SCAN, RPBE and PBEsol, all on that one structure, with a cutoff of 450 eV, real-space projectors, Gaussian smearing of 0.15 eV, a Γ-centred 3×3 mesh, and the Coulomb kernel cut off across the vacuum. The PAW files are Mo_sv, O, Xe_GW and F. Each energy is the difference of two self-consistent total energies, with and without the hole (ΔSCF). The hole is spherical and has no spin, and the rest of the core is frozen. The runs have no spin. The electron goes to the Fermi level. Our own classical correction, for a charge and its mirror image with the calculated dipole, takes out the repulsion of the hole's periodic images. Charges are Bader's, from critic2, and count the hole's own. They're only a rough guide to a shift, since a hole makes its atom's basin swell, and the border between two atoms of one element moves easily. So a species' gain of Bader electrons overstates what the hole draws from the slab, most of all where its atom is bonded to the surface. A bond here is a distance within about 0.4 Å of the sum of two covalent radii.", "scale": "The calculation gives only differences, so each functional is made to match one measured line of each element, which no shift depends on: F 1s at 694.31 eV in HF gas (as given by Beach, 1985); Xe 3d5/2 at 676.7 eV in Xe gas (as given by Schippers et al., 2014); Mo 3d5/2 at 227.9 eV from the Fermi level in molybdenum (as given by the X-Ray Data Booklet).", "known_errors": "Our lab check was on faces of metals, clean and with atoms or small molecules. r²SCAN missed 19 measured shifts of the substrate's own top atoms by 0.07 eV on average, or 20% of their mean size (RPBE by 0.06 eV and PBEsol by 0.06 eV), and by 0.1 at most, and had the right sign in 15 of the 15 of 0.2 eV or more. It missed 34 binding energies by 0.20 eV on average, or 0.05% (RPBE by 0.26 eV and PBEsol by 0.27 eV), and by 0.7 at most. In a change of those from one species or surface to another it missed by 0.29 eV, or 23% of the changes' mean size. That met our own marks. It had no case like this one, with such a species on this sort of substrate, so these values' errors may be larger. On the molecules by which we chose the PAW files, r²SCAN's shifts differed on average from those of all-electron PySCF, whose whole core relaxes, by 0.03 eV for F (3%; 8 molecules; 0.01 eV in the final-state part alone), 0.04 eV for Xe (1%; 2 molecules; 0.05 eV in the final-state part alone) and 0.17 eV for Mo (3%; 4 molecules; 0.04 eV in the final-state part alone). In tests on Al, Cu or Ru, a line moved by 0.02 eV on average and 0.07 at most with the holes twice as far apart, at the same coverage (6 holes, in PBEsol); by 0.01 eV on average and 0.02 at most with a finer k-mesh (6 holes, in PBEsol); by 0.04 eV on average and 0.14 at most with a cutoff of 600 eV and exact projectors (6 holes, in r²SCAN). At the top of a tall species the holes' distance moved one by 0.11 eV. No thicker slab of a metal was tested. No shift of a surface species from a free molecule was checked against measurements, and such a one also has the error of the face's vacuum level. The lines are for this coverage, and include the field of the species in the other cells. In three PBEsol tests outside metals, a quarter of the coverage moved a line by 0.14 to 0.37 eV, or 14 to 27% of the species' change to the vacuum level. A line also depends on its structure: bonds 0.02 Å shorter moved one molecule's Hf 4f by 0.22 eV.", "substrate": {"about": "Its own lines are of a hole in a supercell of 64 atoms of the bulk crystal, at the slab's calculated lattice. The scales' crystals have lattices of their own, so even a pure metal's line can differ a little from the one that sets its scale.", "binding_energy_eV": {"Mo 3d5/2": {"r²SCAN": 227.9, "RPBE": 227.9, "PBEsol": 227.9}}, "clean_face's_work_function_eV": {"r²SCAN": 5.09, "RPBE": 4.9, "PBEsol": 5.16}, "work_function_with_the_species_in_r²SCAN_eV": 5.25}, "lines": [{"line": "F 1s", "atom": "F1", "which_is": "F, bonded to 3 Mo of the surface", "atoms_like_it_with_itself": 2, "bond_lengths_ang": {"surface Mo": [2.1, 2.26, 2.36]}, "height_over_the_clean_face's_outermost_heavy_atom_ang": 0.3, "binding_energy_eV": {"r²SCAN": 684.36, "RPBE": 684.32, "PBEsol": 684.46}, "shifts": [{"from": "free XeF2's F bonded to Xe", "eV": {"r²SCAN": -1.88, "RPBE": -2.05, "PBEsol": -1.85}, "initial-state_part_in_r²SCAN_eV": 1.01, "final-state_part_in_r²SCAN_eV": -2.89}], "in_r²SCAN": {"bader_charge_without_and_with_the_hole_e": [-0.72, -0.06], "species'_gain_of_bader_electrons_with_the_hole": 0.36, "correction_for_the_hole's_images_already_included_eV": -0.01}}, {"line": "Xe 3d5/2", "atom": "Xe2", "which_is": "Xe (which has no bond to the surface)", "atoms_like_it_with_itself": 1, "height_over_the_clean_face's_outermost_heavy_atom_ang": 2.5, "binding_energy_eV": {"r²SCAN": 669.84, "RPBE": 669.96, "PBEsol": 669.79}, "shifts": [{"from": "free XeF2's Xe bonded to 2 F", "eV": {"r²SCAN": -4.68, "RPBE": -4.6, "PBEsol": -4.53}, "initial-state_part_in_r²SCAN_eV": -3.04, "final-state_part_in_r²SCAN_eV": -1.64}], "in_r²SCAN": {"bader_charge_without_and_with_the_hole_e": [0.03, 0.91], "species'_gain_of_bader_electrons_with_the_hole": 0.2, "correction_for_the_hole's_images_already_included_eV": -0.29}}, {"line": "Mo 3d5/2", "atom": "Mo3", "which_is": "surface Mo bonded to 2 O and 10 Mo, and to F of the species", "atoms_like_it_with_itself": 2, "bond_lengths_ang": {"O": [2.03, 2.06], "Mo": "2.68 to 3.21", "species F": [2.28]}, "height_over_the_clean_face's_outermost_heavy_atom_ang": -1.1, "binding_energy_eV": {"r²SCAN": 228.39, "RPBE": 228.34, "PBEsol": 228.34}, "shifts": [{"from": "the substrate's own line", "eV": {"r²SCAN": 0.49, "RPBE": 0.44, "PBEsol": 0.44}, "initial-state_part_in_r²SCAN_eV": 0.62, "final-state_part_in_r²SCAN_eV": -0.13}], "in_r²SCAN": {"bader_charge_without_and_with_the_hole_e": [0.77, 0.31], "correction_for_the_hole's_images_already_included_eV": 0.0}}, {"line": "Mo 3d5/2", "atom": "Mo4", "which_is": "surface Mo bonded to O and 10 Mo, and to F of the species", "atoms_like_it_with_itself": 4, "bond_lengths_ang": {"O": [2.05], "Mo": "2.54 to 3.25", "species F": [2.36]}, "height_over_the_clean_face's_outermost_heavy_atom_ang": -1.1, "binding_energy_eV": {"r²SCAN": 228.12, "RPBE": 228.07, "PBEsol": 228.08}, "shifts": [{"from": "the substrate's own line", "eV": {"r²SCAN": 0.22, "RPBE": 0.17, "PBEsol": 0.18}, "initial-state_part_in_r²SCAN_eV": 0.36, "final-state_part_in_r²SCAN_eV": -0.14}], "in_r²SCAN": {"bader_charge_without_and_with_the_hole_e": [0.52, 0.08], "range_of_the_like_atoms'_initial-state_shifts_from_this_one_eV": [0.0, 0.13], "correction_for_the_hole's_images_already_included_eV": 0.0}}], "agreement_of_the_functionals": {"shifts_whose_sign_they_agree_on": 4, "shifts_whose_sign_they_disagree_on": 0, "their_mean_span": "0.11 eV, or 6% of the shifts' mean size"}, "clean_face's_top_atoms'_binding_energies_in_r²SCAN_eV": ["Mo bonded to 2 O and 10 Mo, 1.1 Å deep: 228.29", "Mo bonded to O and 10 Mo, 1.2 Å deep: 228.05", "Mo bonded to 14 Mo, 3.4 Å deep: 228.01"], "structure": {"about": "In Å, with z along the outward normal. The atoms with lines are numbered, and the rest of the species and the slab's nearest atoms follow.", "cell_ang": [[10.891, 0.0, 0.0], [-3.63, 10.268, 0.0], [0.0, 0.0, 21.0]], "atoms": ["F1 0.00 0.00 0.00", "Xe2 -1.09 2.50 2.20", "Mo3 -3.30 4.24 -1.46", "Mo4 0.21 1.83 -1.46", "F -1.81 5.19 -0.01", "O -4.69 5.20 -0.33", "O 1.73 2.60 -0.32", "O -3.80 2.61 -0.32", "Mo 1.20 -0.91 -1.47", "Mo -0.61 4.23 -1.47", "Mo -1.48 -0.89 -1.46", "Mo -1.60 6.97 -1.46", "Mo -2.41 1.69 -1.47", "O 2.62 0.01 -0.33", "O 0.81 5.14 -0.33", "Mo 1.26 2.98 -3.65", "Mo -4.19 2.96 -3.67", "Mo -0.55 0.41 -3.68", "Mo -2.37 5.55 -3.68", "Mo -4.22 6.82 -1.47", "Mo -6.09 4.35 -1.51", "Mo 3.11 1.64 -1.45", "O -2.88 0.06 -0.33", "Mo -1.47 2.98 -3.71", "O -0.09 7.73 -0.31", "Mo 2.21 4.22 -1.46", "Mo -5.09 5.54 -3.66", "Mo -5.20 1.77 -1.52", "O -5.61 7.74 -0.32"]}, "run_times": ["the ground state of a slab in VASP, in PBEsol and then RPBE and then r²SCAN (75 atoms): 3,096 s on 16 vCPUs (AMD EPYC).", "a core hole of a slab in VASP, in PBEsol and then RPBE and then r²SCAN, 4 runs (75 atoms): 2,445 to 6,029 s each on 16 vCPUs (AMD EPYC, Intel Xeon)."]}